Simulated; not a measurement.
{"step": "SiH2F* → SiH2* + F*", "face": "Mo(111)", "about": "Part of a network of reactions for the thermal atomic layer deposition of Mo on itself. The slab was cut from the crystal at rev-vdW-DF2's lattice (a = 3.149 Å), and is 9.7 Å thick, with its lowest 50% of atoms held. In rev-vdW-DF2 its surface energy is 8% above that of the lowest face that was tried, (110). In rev-vdW-DF2's tests of this slab with Cl, CO and an adatom, a finer k-mesh than the energies' moved an energy of adsorption by up to 0.03 eV (1.5%), a wider cell (where the site was the same) by 0.010 eV (0.6%), and more held layers by 0.06 eV (3.7%), where the percentages are of those energies' mean size.", "method": "Plane-wave PAW DFT in our DFT code. rev-vdW-DF2 made the structures and vibrations, from starts that learned potentials proposed, and r²SCAN+rVV10, optB88-vdW and RPBE are single points on those structures. optB88-vdW is close kin to rev-vdW-DF2, so their agreement shows little, and RPBE has no dispersion, so it binds large fragments too weakly. A star marks what is adsorbed. Each fragment is alone in its cell on a clean face, where a film that grows is crowded and rough. Energies are electronic, with no zero-point energy unless they say so. The slab is Mo84, with its lowest 42 atoms held, in a cell of 1.20 nm² by 25 Å, with a dipole correction. Its k-mesh is 2×2 shifted for structures and 3×3 shifted for energies, which are extrapolated from a Gaussian smearing of 0.2 eV. Each energy had a search for lower electronic states. rev-vdW-DF2's also tested for a magnet, and the other methods have spin only where it found one. Wavenumbers are with the slab held still, so by the reduced mass the stretch of a bond to one of its atoms is too low, by up to about half where that atom is much the lighter. Reactants and products are each at their lowest found, and apart, from runs that aren't among those timed here. Atoms count as bonded within 1.22 times the sum of their covalent radii plus 0.1 Å, and hollows of different stacking aren't told apart.", "search": "The learned potential PET-MAD began 18 scans and 40 guesses with the bonds half made, and refined the lowest, which it also tried at 24 other places. Another learned potential climbed from 32 copies of the lowest tops. DFT tried 1 of the lowest paths, and a lower one may exist. Moves between sites and conformers are taken to be faster than the step. One calculator jumped between all these structures, which is the likely cause of any warning on its trajectory's energy.", "known_errors": ["Against 15 barriers of small molecules on Ru, Rh, Ir and NiAl, derived from measurements (three are those of functionals that match molecular beams, one of them RPBE), the mean absolute error was 0.41 eV (46% of the mean size) in rev-vdW-DF2, 0.50 (55%) in r²SCAN+rVV10, 0.35 (39%) in optB88-vdW and 0.16 (18%) in RPBE. On average rev-vdW-DF2 put the 7 from the gas 0.56 eV (77%) too low, the 5 splittings on the surface 0.29 eV (31%) too low and the 3 recombinations 0.28 eV (22%) too high. In rev-vdW-DF2, 29 differences between them of over 0.2 eV (0.87 on average) were 58% off, and 86% had the right sign. So rev-vdW-DF2 missed our pass mark (0.2 eV and 25%, with differences under 50% off and 85% right in sign). RPBE met it. Trends between faces are barely tested. No measured case had a halogen, a precursor or a large ligand, or was on Mo or a silicide.", "A random 162 steps were searched again on PET-MAD alone, about three times as hard and from another seed. In rev-vdW-DF2 its top was over 0.1 eV lower (about 14% of a typical barrier) in 24, and that much higher in 11. Only 10 of the lower ones were converged saddles that lead to the products, and those were at most 0.5 eV lower.", "As a test of the program alone, VASP made r²SCAN+rVV10 single points on the same structures for 1099 steps of smaller fragments without spin. Its barriers differed from our DFT code's by a mean 0.004 eV (0.6% of their mean size), and by at most 0.03."], "outcome": "The top is a saddle that was converged on DFT's forces, with a negative curvature along its mode. DFT relaxations from its two sides gave the structures before and after it. Those could stop at 0.05 eV/Å, so either may be a shelf and no true minimum.", "top_above_the_reactants_eV": {"rev-vdW-DF2": 0.41, "r²SCAN+rVV10": 0.49, "optB88-vdW": 0.41, "RPBE": 0.35, "range": "0.14 eV, 34% of their mean size (0.08 eV without RPBE)"}, "reaction_energy_eV": {"rev-vdW-DF2": -0.15, "r²SCAN+rVV10": -0.08, "optB88-vdW": -0.17, "RPBE": -0.29, "range": "0.21 eV, 122% of their mean size (0.09 eV without RPBE)", "signs": "agree"}, "rates": {"about": "By transition-state theory, at kT/h over the highest in free energy of the top and the two sides, with no tunnelling, diffusion or count of equivalent paths. Where two fragments meet, a constant is per site, and is to be multiplied by both coverages. The adsorbate's atoms vibrate harmonically on a rigid slab, with imaginary modes and those under 50 cm⁻¹ raised to that, which understates the entropy of what is loosely bound.", "°C": [200, 300, 400], "forward": {"rev-vdW-DF2_zero_point_change_to_the_top_eV": -0.05, "rev-vdW-DF2_prefactor_over_the_top_at_300_°C_per_s": "8.4e+12", "log10_rate_constant_per_s": {"rev-vdW-DF2": [9.1, 9.8, 10.3], "r²SCAN+rVV10": [8.2, 9.1, 9.7], "optB88-vdW": [9.1, 9.8, 10.3], "RPBE": [9.7, 10.3, 10.7], "range": [1.5, 1.2, 1.0], "range_without_RPBE": [0.9, 0.7, 0.6]}}, "backward": {"rev-vdW-DF2_zero_point_change_to_the_top_eV": 0.0, "rev-vdW-DF2_prefactor_over_the_top_at_300_°C_per_s": "2.6e+12", "log10_rate_constant_per_s": {"rev-vdW-DF2": [6.4, 7.5, 8.2], "r²SCAN+rVV10": [6.3, 7.4, 8.2], "optB88-vdW": [6.3, 7.4, 8.1], "RPBE": [5.5, 6.8, 7.6], "range": [0.9, 0.7, 0.6], "range_without_RPBE": [0.1, 0.1, 0.1]}}}, "in_rev-vdW-DF2": {"apart": {"SiH2F*": "F to 1 Mo; Si to 7 Mo; H to 1 Mo (×2)", "F*": "F to 1 Mo", "SiH2*": "Si to 7 Mo; H to 1 Mo (×2)"}, "along_the_path": {"before": {"eV_against_the_top_on_the_structures_mesh": -0.4, "parting_F1–Si2_Å": 1.72, "bonded": "F to 1 Mo; Si to 7 Mo; H to 1 Mo (×2)"}, "top": {"eV_against_the_top_on_the_structures_mesh": 0.0, "parting_F1–Si2_Å": 2.41, "bonded": "F to 1 Mo; Si to 7 Mo; H to 1 Mo (×2)"}, "after": {"eV_against_the_top_on_the_structures_mesh": -0.27, "parting_F1–Si2_Å": 3.41, "bonded": "F to 1 Mo; Si to 7 Mo; H to 1 Mo (×2)"}}, "at_the_top": {"bonds_to_the_slab_Å": {"F1–Mo(s)": [1.99], "Si2–Mo(s)": [2.43, 2.58, 2.58, 2.81, 2.86, 3.09, 3.1], "H3–Mo(s)": [2.03], "H4–Mo(s)": [2.03]}, "own_bonds_Å": {"Si2–H3": 1.61, "Si2–H4": 1.6}, "bader_charge_e": -1.01, "bader_charges_e": {"F1": -0.7, "Si2": 0.88, "H3": -0.6, "H4": -0.6}, "work_function_eV": {"clean": 4.27, "with_it": 4.57}, "d_band_centre_of_the_bonded_atoms_when_clean_eV": -0.17, "largest_move_of_a_slab_atom_Å": 0.18, "wavenumbers_cm-1": "147i 102 154 241 320 443 480 480 752 1049 1545 1551", "structure_Å": "F1 0.00 0.00 2.01; Si2 -2.05 0.39 0.81; H3 -2.70 -0.76 1.73; H4 -2.23 1.69 1.73; Mo(s) 0.68 -0.13 0.14; Mo(s) -1.82 0.35 -1.62; Mo(s) -0.98 -2.08 -0.70; Mo(s) -0.13 2.28 -0.71; Mo(s) -4.38 0.84 -0.70; Mo(s) -3.52 -1.60 0.09; Mo(s) -2.68 2.79 0.08"}}, "run_times": ["a search for a fragment's poses with the learned potential PET-MAD (88 atoms): 255 s on 16 vCPUs (AMD EPYC).", "a search for a step's saddles with the learned potential PET-MAD (88 atoms): 502 s on 16 vCPUs (AMD EPYC).", "rev-vdW-DF2 search for a saddle and its ends in our DFT code, with the learned potential PET-MAD choosing the steps (88 atoms): 472 s on 16 vCPUs (AMD EPYC).", "rev-vdW-DF2 relaxation of a slab in our DFT code (84 atoms): 71 s on 16 vCPUs (Intel Xeon).", "rev-vdW-DF2 single point on a slab in our DFT code, with a search for lower electronic states, 3 runs (84 to 88 atoms): 55 to 2,018 s each on 16 vCPUs (AMD EPYC, Intel Xeon).", "r²SCAN+rVV10 single point on a slab in our DFT code, with a search for lower electronic states, 2 runs (84 to 88 atoms): 183 to 350 s each on 16 vCPUs (AMD EPYC, Intel Xeon).", "optB88-vdW single point on a slab in our DFT code, with a search for lower electronic states, 2 runs (84 to 88 atoms): 81 to 92 s each on 16 vCPUs (AMD EPYC, Intel Xeon).", "RPBE single point on a slab in our DFT code, with a search for lower electronic states, 2 runs (84 to 88 atoms): 88 to 168 s each on 16 vCPUs (AMD EPYC, Intel Xeon).", "searches for saddles and their ends with a learned potential, and not DFT (88 atoms): 27 s on one shared H100.", "rev-vdW-DF2 force constants of an adsorbate by finite differences in our DFT code (88 atoms): 395 s on 16 vCPUs (AMD EPYC)."]}